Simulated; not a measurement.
{"subject": "Diffusion of one Sn adatom on bare α-quartz SiO₂(0001), closed by siloxane bridges", "series": ["Adatoms on bare α-quartz SiO₂(0001), closed by siloxane bridges, in which the adatom changes", "Sn adatoms on bare faces of compounds and semiconductors, in which the substrate changes"], "substrate": "The cell has H₁₄O₇₇Si₃₅ and one adatom, in 12.88 × 12.88 Å at 120°, and is 23.4 Å high. The slab was cut from the bulk crystal, with five planes of Si. Its lowest layers are held at the bulk's places, and their cut bonds are capped with OH. Its top was annealed with the learned potential PET-MAD-S 1.6, and r²SCAN+rVV10 then chose among several forms. Its lattice constants are r²SCAN+rVV10's. Its highest filled level lies at its back. The clean slab was relaxed in each semilocal method, also from one random shake, which found nothing lower by over 0.02 eV.", "method": {"r²SCAN+rVV10": "Plane-wave PAW in the DFT code, with a cutoff of 570 eV (the middle of a smooth one), 2 × 2 k-points centred on Γ, Gaussian smearing of 0.01 eV extrapolated to zero, and a dipole correction. Spin is collinear, with a free moment. Each site and saddle is converged to 0.03 eV/Å on DFT's own forces, and each saddle's DFT curvature along its path is negative or nearly zero, unless a doubt says otherwise. Forces had an SCF tolerance of 1e-6 eV an atom, which is looser than the default. Each energy had the default, and the program's search for lower electronic states.", "rev-vdW-DF2": "Converged in the same way in the same cell, with a cutoff of 510 eV. r²SCAN+rVV10's points didn't give its barriers, so it had a search of its own, from those paths.", "PBEsol": "Converged in the same way in the same cell, with a cutoff of 510 eV. r²SCAN+rVV10's points didn't give its barriers, so it had a search of its own, from those paths.", "HSE06+D3(BJ)": "Single points on r²SCAN+rVV10's structures, at 510 eV, with the search for lower electronic states. D3 has its published weights, under which its coefficients can jump along a path, so the barriers are HSE06's without it. Only each route's highest saddle was repeated.", "search": "The learned potential PET-MAD-S v1.6.0 and then PET-OMat-S v1.0.0, corrected to this case's 350 r²SCAN+rVV10 points, proposed the structures. From 18 unlike places it found 9 sites and traced 26 paths between sites. Exchange with the surface's atoms isn't covered. Every energy here is DFT's, but which sites a saddle joins, and the stability of each point in other directions, rest on that corrected potential. Routes that stop at a minimum beneath the surface weren't sought.", "left_out": "The energies have no zero-point or thermal part, and no spin–orbit coupling. The cell is neutral, and the surface has no defects but those named."}, "known_errors": ["Against 87 measured barriers on flat faces, mostly of metals, r²SCAN+rVV10's median error is 26% (0.08 eV), more often too high than too low, which misses our mark of 20%. Between cases that share an adatom or a substrate and differ by over 0.1 eV, it has the right order in 169 of 186 pairs, with a mean error of 47% of the mean difference. The measurements have errors too, and those of different laboratories sometimes differ severalfold. Only 9 of them aren't on metals (Ge(001), Si(001), TiO2(110), graphene), and there the median error is 31% (0.09 eV), or 26% in PBEsol.", "Against 26 measured adsorption energies of metal atoms, nearly all on metals, r²SCAN+rVV10's median error is 26% (0.53 eV; always guessing the measured median gives 15%), and it binds too strongly in 21. That misses our mark of 10%.", "A harder search from other starts, begun on another potential, was made for 19 random cases of this sort (4 slower ones, on the less symmetric faces above all, had not ended, and may do worse). It changed 1 of 18 barriers by over 0.03 eV (+0.12 eV), and 3 more had a value in only one of the searches. Rearranged structures are only met by chance, and it met one over 0.1 eV below the usual search's lowest in 4 of those cases. In one its lowest site was 0.1 eV (3%) lower.", "Thicker or wider slabs of this sort weren't tried with an adatom."], "meanings": "An adsorption energy is from the clean slab and the free atom, and is negative where the atom binds. A barrier for hopping is the highest saddle on the lowest route that was found from the adatom's lowest site to a copy of it, less that site's energy. A structure counts as rearranged, and not as a site, if an atom of the slab has left its place, or if the adatom lies over 2 Å below where it would touch the slab from above (by covalent radii).", "doubts": ["Some of these results are doubtful; see the notes after them."], "energies_eV": {"adsorption energy": {"r²SCAN+rVV10": -0.372, "rev-vdW-DF2": -0.327, "PBEsol": -0.227, "HSE06+D3(BJ)": -0.456}}, "not_found": ["r²SCAN+rVV10 has no barrier for hopping in the easiest direction, as it didn't converge on the starting site.", "rev-vdW-DF2 has no barrier for hopping in the easiest direction, as it didn't converge on a saddle at the top of the path.", "The barrier for hopping in the easiest direction isn't given in PBEsol, as PBEsol's lowest route runs below the site from which it starts, by 0.44 eV on the corrected potential (though DFT converged no well as deep), so the atom may be trapped on the way. That route's top lies 0.17 eV above the site."], "agreement_between_methods": ["The adsorption energy spans 0.229 eV among these 4 methods, or 66% of their mean size.", "They agree on the sign of each energy that more than one of them gives."], "sites_and_saddles_in_r²SCAN+rVV10": {"lowest site": {"nearest_neighbours_A": "1 O at 2.66, 1 Si at 3.70, 1 Si at 3.71", "height_over_the_clean_slab's_outermost_atom_A": 2.61, "most_displaced_atom_of_the_slab": "Si, by 0.02 Å", "adatom's_Bader_charge_e": 0.04, "adatom's_Hirshfeld_moment_muB": 1.8, "cell's_moment_muB": 2.0, "highest_filled_and_lowest_empty_level_at_the_sampled_k_points_from_the_vacuum_eV": {"r²SCAN+rVV10": [-4.16, -3.01], "HSE06+D3(BJ)": [-4.37, -2.69]}, "atoms_around_the_adatom_A": "Sn 0.00 0.00 0.00; O 0.10 -0.57 -2.60; Si 1.57 -0.85 -3.24; Si -1.18 -1.34 -3.26; O -2.52 -0.67 -2.69; O 2.59 0.31 -2.84; O 1.16 2.51 -2.70; O -2.00 1.90 -2.85; O 2.08 -2.27 -2.69; O -1.08 -2.88 -2.85"}, "other site 1": {"energy_over_the_lowest_site_eV": 0.033, "nearest_neighbours_A": "1 O at 2.73, 1 O at 3.69, 1 Si at 3.72, 1 Si at 3.73", "height_over_the_clean_slab's_outermost_atom_A": 2.6, "most_displaced_atom_of_the_slab": "O, by 0.03 Å", "adatom's_Bader_charge_e": 0.04, "adatom's_Hirshfeld_moment_muB": 1.8, "cell's_moment_muB": 2.0, "highest_filled_and_lowest_empty_level_at_the_sampled_k_points_from_the_vacuum_eV": {"r²SCAN+rVV10": [-4.17, -3.1]}, "atoms_around_the_adatom_A": "Sn 0.00 0.00 0.00; O 0.45 0.42 -2.66; O -1.54 2.12 -2.61; Si 1.81 -0.24 -3.24; Si -0.08 1.84 -3.24; O -0.61 -2.66 -2.61; O 1.87 -1.79 -2.84; O -2.72 -0.20 -2.84; O 3.07 0.52 -2.60"}}, "in_the_other_searches": {"rev-vdW-DF2": {"lowest site": {"nearest_neighbours_A": "1 O at 2.74, 1 Si at 3.78, 1 Si at 3.80", "size_of_the_adatom's_moment_muB": 1.81}}, "PBEsol": {"lowest site": {"nearest_neighbours_A": "1 O at 2.64, 1 Si at 3.68, 1 Si at 3.70", "size_of_the_adatom's_moment_muB": 1.8}, "saddle of the easiest hop": {"nearest_neighbours_A": "1 O at 3.25, 1 O at 3.52, 1 O at 3.62, 1 Si at 3.85, 1 Si at 3.89", "size_of_the_adatom's_moment_muB": 1.86}}}, "clean_surface": {"band_edges_on_a_Γ_centred_3x3_mesh_from_the_vacuum_eV": {"r²SCAN+rVV10": [-8.75, -2.25], "HSE06+D3(BJ)": [-9.68, -1.99]}, "the_same_at_the_k_points_of_the_adatom's_runs,_which_can_miss_the_edges": {"r²SCAN+rVV10": [-8.75, -2.25], "HSE06+D3(BJ)": [-9.68, -1.99]}}, "free_atom": {"moment_muB": {"r²SCAN+rVV10": 2.0, "rev-vdW-DF2": 2.0, "PBEsol": 2.0, "HSE06+D3(BJ)": 2.0}, "has_fractional_occupations_in": ["rev-vdW-DF2", "PBEsol"]}, "notes_on_the_results": {"doubts": ["The search in r²SCAN+rVV10 and PBEsol ended with a site or path that DFT hadn't converged and that might change a barrier."]}, "run_times": ["r²SCAN+rVV10 relaxation of a clean slab (126 atoms): 133 s on 16 vCPUs (AMD EPYC).", "search for sites and paths on the learned potential PET-MAD-S v1.6.0 (127 atoms): 917 s on 16 vCPUs (AMD EPYC).", "r²SCAN+rVV10 single points that steer the search in the DFT code, 27 runs (127 atoms): 87 to 1,081 s each on 16 vCPUs (AMD EPYC, AMD EPYC 9755, Intel Xeon, Intel Xeon 6975P-C, Intel Xeon Platinum 8488C).", "search for sites and paths on the learned potential PET-OMat-S v1.0.0, corrected to the DFT points so far, 38 runs (127 atoms): 863 to 11,507 s each on 16 vCPUs (AMD EPYC, Intel Xeon).", "r²SCAN+rVV10 points that settle a minimum, and its search for lower states, in the DFT code, 4 runs (127 atoms): 556 to 1,116 s each on 16 vCPUs (AMD EPYC, Intel Xeon).", "r²SCAN+rVV10 points that settle a saddle, and its search for lower states, in the DFT code, 27 runs (127 atoms): 514 to 8,317 s each on 16 vCPUs (AMD EPYC, Intel Xeon, Intel Xeon 6975P-C, Intel Xeon Platinum 8488C).", "r²SCAN+rVV10 single points that steer the search in the DFT code, 2 runs (127 atoms): 14 to 19 s each on one H100.", "r²SCAN+rVV10 points that settle a saddle, and its search for lower states, in the DFT code, 2 runs (127 atoms): 54 to 181 s each on one H100.", "r²SCAN+rVV10 single point of a clean slab, with the search for lower states, in the DFT code (126 atoms): 94 s on 16 vCPUs (AMD EPYC).", "r²SCAN+rVV10 states of a free atom in the DFT code (1 atoms): 113 s on 8 vCPUs (AMD EPYC).", "r²SCAN+rVV10 single point of a clean slab, for its band edges, in the DFT code (126 atoms): 9 s on one H200.", "rev-vdW-DF2 relaxation of a clean slab, 2 runs (126 atoms): 51 to 111 s each on 16 vCPUs (AMD EPYC).", "rev-vdW-DF2 single point of a clean slab, with the search for lower states, in the DFT code (126 atoms): 117 s on 16 vCPUs (AMD EPYC).", "rev-vdW-DF2 states of a free atom in the DFT code (1 atoms): 86 s on 8 vCPUs (AMD EPYC).", "rev-vdW-DF2 points that settle a minimum, and its search for lower states, in the DFT code, 13 runs (127 atoms): 45 to 93 s each on one H100.", "rev-vdW-DF2 single points that steer the search in the DFT code, 35 runs (127 atoms): 12 to 30 s each on one H100.", "rev-vdW-DF2 points that settle a saddle, and its search for lower states, in the DFT code, 47 runs (127 atoms): 32 to 325 s each on one H100.", "PBEsol relaxation of a clean slab, 2 runs (126 atoms): 35 to 86 s each on 16 vCPUs (AMD EPYC).", "PBEsol single point of a clean slab, with the search for lower states, in the DFT code (126 atoms): 106 s on 16 vCPUs (AMD EPYC).", "PBEsol states of a free atom in the DFT code (1 atoms): 78 s on 8 vCPUs (AMD EPYC).", "PBEsol points that settle a minimum, and its search for lower states, in the DFT code, 5 runs (127 atoms): 34 to 83 s each on one H100.", "PBEsol single points that steer the search in the DFT code, 29 runs (127 atoms): 11 to 25 s each on one H100.", "PBEsol points that settle a saddle, and its search for lower states, in the DFT code, 30 runs (127 atoms): 35 to 187 s each on one H100.", "HSE06+D3(BJ) single point of a clean slab, with the search for lower states, in the DFT code (126 atoms): 33 s on one H200.", "HSE06+D3(BJ) states of a free atom in the DFT code (1 atoms): 126 s on 8 vCPUs (AMD EPYC).", "HSE06+D3(BJ) single point of a clean slab, for its band edges, in the DFT code (126 atoms): 13 s on one H100.", "HSE06+D3(BJ) single points, with the search for lower states, in the DFT code (127 atoms): 69 s on one H100."]}